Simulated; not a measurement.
{"formula": "RbAmPo2", "space_group": "R-3m", "property": "relaxed structure and formation energy", "method": {"name": "r²SCAN+rVV10", "program": "dft", "known_error": "On compounds of Pa to Cm in our tests, with or without rVV10, it missed over 50 measured formation enthalpies by 0.07 to 0.08 eV per atom and 147 volumes by 2.2% on average."}, "notes": ["DFT took every step of the relaxation. No distortion of lower symmetry was looked for, except any that an order of spins or orbitals brings, so the crystal may be unstable against one.", "The values with spin–orbit coupling rest on a further run, with no atom moved and the spins started along c. All the others leave it out. With Pa to Cm we haven't tested the coupling's effect on the formation energy against measurement, and it can differ much between functionals and between programs.", "The hull is built from a list of measured and predicted phases of these elements, in the same method. Most of those were relaxed by a learned potential and then loosely by DFT, which in a few left the potential's cell as it was.", "In our tests the cohesive energies of Th to Cm missed by up to 1 eV per atom.", "Without spin–orbit coupling, which lowers free atoms of Tl, Pb, Bi and Po, the cohesive energy is too high.", "The density takes Po's mass number as 209.", "The density takes Am's mass number as 243.", "The states at the Fermi level are averaged over about 0.1 eV.", "Nearly all the compounds of Am and Po from which the hull is built are copies of like elements' compounds, so a missing competing phase is likelier than usual.", "A partly filled 5f shell has several states in r²SCAN, and a calculation can end in one that is up to 0.1 eV per atom above the lowest, with another gap and another ranking of the magnetic orders. In our tests, r²SCAN's volumes for metals with moments on americium ran from 4 to 15% too large. In our tests against measurement, r²SCAN bound trivalent americium too weakly, by about 0.8 eV for each Am atom, and tetravalent by 0.4. So it can make americium divalent where it really isn't.", "The moments on americium are the spins alone, without the orbital moment. In trivalent americium, the usual kind, the orbital moment cancels the spin, so americium may really have no moment.", "DFT can miss strong correlation in the 5f bands of americium, so the real states at the Fermi level may be quite different.", "r²SCAN+rVV10 can give a metal moments that are too large, or that the real one lacks, and can choose the wrong order."], "caution": "Some of these results are doubtful; see the notes after them.", "structure": {"cell": {"a": 4.722, "c": 25.596}, "sites": [["Rb", "3a", 0, 0, 0], ["Am", "3b", 0, 0, 0.5], ["Po", "6c", 0, 0, 0.2352]], "relaxed_in": "r²SCAN+rVV10", "before_relaxation": {"source": "a guess, made by putting other elements into another crystal's structure, with its cell estimated from like compounds, by learned potentials and a fit to DFT's volumes", "space_group": "R-3m", "cell": {"a": 4.668, "c": 25.412}, "sites": [["Rb", "3a", 0, 0, 0], ["Am", "3b", 0, 0, 0.5], ["Po", "6c", 0, 0, 0.2355]]}}, "values": {"formation_energy_eV_per_atom": -1.175, "energy_above_hull_meV_per_atom": 12, "cohesive_energy_eV_per_atom": 3.26, "band_gap_eV": 0.0, "states_at_fermi_level_per_eV_per_atom": 0.84, "unenhanced_sommerfeld_coefficient_mJ_per_K2_per_mol_of_atoms": 1.97, "density_g_per_cm3": 7.52, "volume_Å3_per_atom": 41.19, "magnetic_order": "antiferromagnetic", "kind_of_order_is_decided_in_this_method": false, "net_moment_μB_per_formula_unit": 0.0, "formation_energy_with_spin_orbit_eV_per_atom": -1.129, "band_gap_with_spin_orbit_eV": 0.0, "states_at_fermi_level_with_spin_orbit_per_eV_per_atom": 0.87, "dimensions_of_bonding": 3, "is_polar": false, "nearest_neighbours_Å": {"Am–Po": 3.24, "Rb–Po": 3.71}, "neighbours": {"Rb": "6 Po at 3.71 Å [octahedron, angles 79 to 101°]", "Am": "6 Po at 3.24 Å [octahedron, angles 87 to 93°]", "Po": "3 Am at 3.24 Å and 3 Rb at 3.71 Å"}, "lowest_mixture_of_other_formulas": [{"formula": "RbAm2Po3", "space_group": "P-3m1", "share_of_atoms": 0.75, "formation_energy_eV_per_atom": -1.283, "structure_is_by_analogy": true}, {"formula": "RbPo", "space_group": "Pbam", "share_of_atoms": 0.25, "formation_energy_eV_per_atom": -0.9, "structure_is_by_analogy": true}], "energy_above_that_mixture_meV_per_atom": 12}, "notes_on_the_results": {"notes": ["The formation energy is relative to bcc Rb, double hcp Am (antiferromagnetic in r²SCAN+rVV10, unlike the real metal) and simple cubic Po.", "Another structure of this formula, one built by analogy with a form of RbYTe₂, in space group P6_3/mmc, lies 2 meV per atom above the crystal, which counts as a tie, and has nearly the same volume.", "The relaxed crystal is itself among the listed phases, one built by analogy with a form of RbNdTe₂.", "Polonium and americium have no stable isotopes, so this crystal is radioactive.", "The magnetic order is undecided, since the lowest states are too close to rank with confidence."]}, "run_times": {"relaxation_and_ground_state": ["r²SCAN+rVV10 single point, 4 runs (4 atoms, spin-polarised): from 17 s (338 k-points, light settings) to 39 s (64 k-points) on 4 vCPUs, summing to 1.8 min.", "r²SCAN+rVV10 single point, 6 runs (spin-polarised, light settings): from 21 s (8 atoms, 169 k-points) to 57 s (16 atoms, 100 k-points) on 16 vCPUs, summing to 3.5 min.", "r²SCAN+rVV10 relaxation, 4 runs (spin-polarised): from 2.4 min (4 atoms, 256 k-points, 13 steps) to 6.5 min (8 atoms, 675 k-points, 11 steps) on 16 vCPUs (Intel Xeon), summing to 20 min.", "r²SCAN+rVV10 single point with band energies (8 atoms, 675 k-points, bands at 88 k-points, spin-polarised): 80 s on 16 vCPUs (Intel Xeon).", "r²SCAN+rVV10 single point with density of states (8 atoms, 100 k-points, 800-point k-mesh for the density of states, spin-polarised): 41 s on 16 vCPUs (Intel Xeon).", "r²SCAN+rVV10+SOC single point with density of states (8 atoms, 100 k-points, 800-point k-mesh for the density of states): 5.4 min on 16 vCPUs (Intel Xeon).", "Together these used 8.3 vCPU-hours."]}}